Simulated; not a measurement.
{"material": "amorphous Ta₀.₇B₀.₃O₂.₂ on 4H-SiC", "family": "amorphous insulators on GaN and silicon carbide", "design": {"channel": "4H-SiC", "host": "Ta", "guest": "B", "share": 0.3, "nitrogen": 0}, "what": "one cell of amorphous Ta₀.₇B₀.₃O₂.₂", "formula": "Ta21B9O66", "method": "Quenched from the melt with the learned potential PET-MAD, which also gave the vibrations, and relaxed with its cell in r²SCAN (our DFT code). The gap with vibrations is from one snapshot, so its difference from the gap at rest is noisy. A gap is at Γ. It passes over one filled level for every 20 anions, and up to as many empty ones that are spread over fewer than ten atoms. The optical permittivity is from r²SCAN in VASP.", "check_against_measurements": {"summary": "Barriers for holes were compared with 18 photoemission values from three groups, mostly of simple oxides on GaN. A change of insulator within one group's values was 0.63 eV off, against 1.03 eV for predicting no change, but among the metal oxides alone it was hardly better than predicting no change. Barriers for electrons failed the same check (1.6 eV off, no better than no change), and oxynitrides, the interface's own dipole and the other properties are unchecked.", "properties": {"barrier for holes": {"bar": "missed, with an error in a change of 0.63 eV, where 0.5 was allowed and predicting no change gives 1.03", "least_change_taken_as_resolved": "0.65 eV"}}, "failed": {"barrier for electrons": "an error in a change of 1.63 eV, against a bar of 0.50 and 1.60 for predicting no change"}}, "known_limit": "Against 12 measured cases on GaN and SiC, ten of this method's conduction edges were within about 0.8 eV, as often high as low. MgO's was about 3 eV too low, and that of an oxide of Al and Ti 1.5 eV too high. So a change in the barrier for electrons between insulators was no better than predicting none.", "caveats": ["By our own rule, a cell is partly crystallised if its cations' strongest Bragg peak is over half a perfect crystal's. Glassy ones have 0.15 to 0.4 of it, and some lie between.", "The hybrid's gaps of these glasses can miss those of real films by about 2 eV either way. Silica's is 9.9 eV against a measured 8.9 (Afanas'ev and Stesmans, 2000), and MgO's barriers on GaN are 2.3 eV for holes and 0.1 for electrons, against a measured 1.2 and 2.8 (Supardan and colleagues, 2019)."], "quench_ps": 13.8, "partly_crystallised": false, "density_g_cm3": 5.742, "optical_permittivity_zz": 3.246, "gap_ev": {"r2scan": 4.016, "hse06": 5.126, "dielectric_dependent_pbe0": 6.456, "dielectric_dependent_pbe0_with_vibrations": 6.026}, "cations": {"B": {"anions_around": 3.222, "median_bond_angstrom": 1.383}, "Ta": {"anions_around": 5.476, "median_bond_angstrom": 1.939}}, "largest_force_left_ev_angstrom": 0.047, "structure_from_learned_potential": {"lattice_angstrom": [[11.252, 0.0, 0.0], [0.0, 11.252, 0.0], [0.0, 0.0, 11.252]], "sites_fractional": [["B", 0.052, 0.0906, 0.7305], ["O", 0.0444, 0.5253, 0.5979], ["O", 0.4474, 0.3823, 0.3542], ["O", 0.7817, 0.7278, 0.1061], ["Ta", 0.9593, 0.4901, 0.9608], ["Ta", 0.9095, 0.807, 0.0336], ["Ta", 0.0168, 0.3541, 0.657], ["Ta", 0.1825, 0.8644, 0.0588], ["O", 0.0458, 0.8668, 0.9205], ["O", 0.3952, 0.6749, 0.8322], ["O", 0.1912, 0.2996, 0.2136], ["Ta", 0.3297, 0.0414, 0.8116], ["O", 0.6914, 0.638, 0.4428], ["O", 0.9343, 0.1562, 0.9711], ["O", 0.9771, 0.6387, 0.0259], ["Ta", 0.6209, 0.0635, 0.4874], ["Ta", 0.382, 0.535, 0.3946], ["O", 0.7335, 0.282, 0.8653], ["B", 0.0078, 0.2487, 0.9955], ["O", 0.968, 0.3507, 0.0536], ["O", 0.7862, 0.0273, 0.2362], ["O", 0.4292, 0.4906, 0.5597], ["O", 0.581, 0.4477, 0.7632], ["O", 0.688, 0.1198, 0.0719], ["O", 0.6292, 0.7483, 0.9242], ["B", 0.5414, 0.3133, 0.3966], ["O", 0.5649, 0.6701, 0.6801], ["O", 0.4894, 0.9504, 0.4454], ["Ta", 0.8162, 0.3524, 0.4496], ["B", 0.5993, 0.6727, 0.3714], ["B", 0.8072, 0.6215, 0.4096], ["O", 0.3357, 0.9783, 0.6475], ["O", 0.7238, 0.9227, 0.4697], ["O", 0.6159, 0.7059, 0.2584], ["B", 0.6025, 0.0065, 0.7522], ["B", 0.7279, 0.0061, 0.1206], ["O", 0.6124, 0.8877, 0.7092], ["Ta", 0.8743, 0.8533, 0.4965], ["O", 0.9901, 0.1918, 0.7089], ["O", 0.0398, 0.1286, 0.2703], ["Ta", 0.6874, 0.7519, 0.7667], ["O", 0.1685, 0.3428, 0.7211], ["O", 0.2131, 0.7104, 0.987], ["O", 0.1676, 0.0815, 0.7571], ["O", 0.9867, 0.9853, 0.7216], ["O", 0.5324, 0.1924, 0.4132], ["Ta", 0.9844, 0.8244, 0.759], ["O", 0.7679, 0.5983, 0.7287], ["O", 0.8543, 0.7765, 0.8632], ["O", 0.1975, 0.0197, 0.1326], ["O", 0.8182, 0.9555, 0.0381], ["O", 0.8085, 0.3718, 0.6276], ["Ta", 0.2101, 0.13, 0.2521], ["O", 0.6468, 0.3674, 0.424], ["Ta", 0.3311, 0.9353, 0.4919], ["Ta", 0.2397, 0.6221, 0.852], ["O", 0.3131, 0.3564, 0.0451], ["O", 0.1098, 0.7053, 0.7634], ["O", 0.3459, 0.2045, 0.8506], ["O", 0.9503, 0.9886, 0.4402], ["O", 0.2549, 0.7912, 0.4942], ["O", 0.353, 0.6013, 0.238], ["O", 0.4868, 0.6639, 0.4179], ["O", 0.1197, 0.2455, 0.9534], ["O", 0.8294, 0.8168, 0.6588], ["Ta", 0.6147, 0.7662, 0.0973], ["O", 0.8535, 0.511, 0.4037], ["Ta", 0.7703, 0.1386, 0.9309], ["B", 0.2935, 0.2915, 0.1446], ["Ta", 0.1486, 0.6497, 0.5691], ["O", 0.452, 0.718, 0.0925], ["Ta", 0.8859, 0.114, 0.3314], ["O", 0.2815, 0.7967, 0.1816], ["O", 0.1351, 0.4893, 0.9115], ["O", 0.0287, 0.7867, 0.5782], ["Ta", 0.7492, 0.4406, 0.7786], ["O", 0.6265, 0.9254, 0.1303], ["O", 0.3445, 0.467, 0.832], ["Ta", 0.4552, 0.5508, 0.7122], ["O", 0.5963, 0.0875, 0.6434], ["O", 0.4947, 0.0215, 0.8184], ["O", 0.8776, 0.7211, 0.3932], ["O", 0.7926, 0.4989, 0.9389], ["O", 0.2532, 0.0515, 0.3986], ["O", 0.2803, 0.941, 0.932], ["B", 0.3603, 0.7026, 0.1712], ["O", 0.8515, 0.277, 0.3007], ["O", 0.7108, 0.036, 0.8176], ["Ta", 0.2487, 0.335, 0.8865], ["O", 0.3565, 0.1913, 0.1777], ["O", 0.2724, 0.6052, 0.6689], ["O", 0.9416, 0.4244, 0.7982], ["O", 0.033, 0.8452, 0.1423], ["O", 0.9805, 0.3079, 0.4964], ["O", 0.7696, 0.1549, 0.4656], ["O", 0.223, 0.5614, 0.4416]]}, "structure_after_r2scan": {"lattice_angstrom": [[11.228, 0.136, -0.25], [0.136, 11.249, 0.23], [-0.25, 0.23, 11.352]], "sites_fractional": [["B", 0.0516, 0.0927, 0.7336], ["O", 0.0402, 0.5283, 0.5916], ["O", 0.434, 0.3896, 0.3649], ["O", 0.7847, 0.7232, 0.1089], ["Ta", 0.963, 0.481, 0.9596], ["Ta", 0.9129, 0.7979, 0.034], ["Ta", 0.0138, 0.3592, 0.6577], ["Ta", 0.1854, 0.8633, 0.0542], ["O", 0.046, 0.8646, 0.922], ["O", 0.3883, 0.677, 0.8328], ["O", 0.1872, 0.2907, 0.2032], ["Ta", 0.3343, 0.0407, 0.813], ["O", 0.6912, 0.6468, 0.4488], ["O", 0.9486, 0.1412, 0.9678], ["O", 0.9757, 0.6289, 0.0226], ["Ta", 0.6172, 0.0679, 0.4918], ["Ta", 0.3785, 0.5467, 0.3983], ["O", 0.749, 0.2744, 0.8492], ["B", 0.018, 0.2354, 0.9905], ["O", 0.9734, 0.3344, 0.046], ["O", 0.7836, 0.0319, 0.2295], ["O", 0.427, 0.5072, 0.5641], ["O", 0.5818, 0.4499, 0.7653], ["O", 0.6939, 0.121, 0.0537], ["O", 0.6314, 0.7559, 0.9214], ["B", 0.5329, 0.3198, 0.4019], ["O", 0.5547, 0.6777, 0.6886], ["O", 0.4873, 0.9559, 0.455], ["Ta", 0.8107, 0.3538, 0.4476], ["B", 0.598, 0.6855, 0.3734], ["B", 0.8038, 0.6249, 0.4104], ["O", 0.3328, 0.9877, 0.649], ["O", 0.7204, 0.9275, 0.4641], ["O", 0.6185, 0.7264, 0.2635], ["B", 0.6054, 0.0075, 0.7478], ["B", 0.7308, 0.0068, 0.1121], ["O", 0.6136, 0.893, 0.6957], ["Ta", 0.87, 0.8526, 0.4943], ["O", 0.9881, 0.1966, 0.7156], ["O", 0.0291, 0.1336, 0.2719], ["Ta", 0.686, 0.7557, 0.7675], ["O", 0.1678, 0.3464, 0.7262], ["O", 0.2167, 0.705, 0.9922], ["O", 0.1686, 0.0814, 0.7609], ["O", 0.9876, 0.9884, 0.7207], ["O", 0.5269, 0.1979, 0.4142], ["Ta", 0.9827, 0.8262, 0.7592], ["O", 0.7628, 0.6034, 0.7282], ["O", 0.8541, 0.7807, 0.8626], ["O", 0.1788, 0.0173, 0.1274], ["O", 0.824, 0.951, 0.0405], ["O", 0.8102, 0.3801, 0.6244], ["Ta", 0.1987, 0.1204, 0.2479], ["O", 0.6388, 0.372, 0.4277], ["Ta", 0.3314, 0.9346, 0.5001], ["Ta", 0.2381, 0.6181, 0.8605], ["O", 0.3227, 0.3405, 0.0491], ["O", 0.1038, 0.7015, 0.7711], ["O", 0.3531, 0.2016, 0.8498], ["O", 0.9459, 0.9876, 0.4397], ["O", 0.2615, 0.7893, 0.5116], ["O", 0.3527, 0.6029, 0.2354], ["O", 0.4846, 0.6745, 0.4126], ["O", 0.1299, 0.2372, 0.9522], ["O", 0.8298, 0.8167, 0.6561], ["Ta", 0.6194, 0.7694, 0.0961], ["O", 0.8426, 0.5124, 0.3958], ["Ta", 0.7827, 0.1293, 0.9213], ["B", 0.2949, 0.2778, 0.148], ["Ta", 0.1454, 0.651, 0.5684], ["O", 0.4616, 0.7068, 0.0887], ["Ta", 0.8774, 0.116, 0.3303], ["O", 0.2997, 0.8036, 0.1731], ["O", 0.1401, 0.4819, 0.9187], ["O", 0.0289, 0.7916, 0.581], ["Ta", 0.7506, 0.4418, 0.7749], ["O", 0.6281, 0.9293, 0.118], ["O", 0.3508, 0.4655, 0.8439], ["Ta", 0.4504, 0.5563, 0.7193], ["O", 0.5976, 0.0983, 0.6449], ["O", 0.5003, 0.0168, 0.8149], ["O", 0.8776, 0.7206, 0.396], ["O", 0.7944, 0.4876, 0.9354], ["O", 0.2426, 0.042, 0.3971], ["O", 0.2875, 0.9399, 0.9359], ["B", 0.3709, 0.7017, 0.1653], ["O", 0.8402, 0.2825, 0.3016], ["O", 0.717, 0.0258, 0.8151], ["Ta", 0.2553, 0.331, 0.89], ["O", 0.3527, 0.1741, 0.1926], ["O", 0.2623, 0.5947, 0.677], ["O", 0.945, 0.4343, 0.7952], ["O", 0.0417, 0.8259, 0.14], ["O", 0.9774, 0.3107, 0.5002], ["O", 0.7672, 0.156, 0.4655], ["O", 0.2179, 0.5751, 0.4397]]}, "run_times": ["r²SCAN and HSE06 on the channel's crystal in our DFT code (8 atoms): 8 s on 16 vCPUs (Intel Xeon).", "melt, quench and vibrations of the glass with PET-MAD, 6 runs (96 atoms): 1,229 to 2,830 s each on 4 vCPUs (AMD EPYC, Intel Xeon).", "r²SCAN relaxation of the glass in our DFT code, 6 runs (96 atoms): 150 to 1,438 s each on 16 vCPUs (AMD EPYC, Intel Xeon).", "levels of the glass in our DFT code, once with HSE06 and twice with dielectric-dependent PBE0, 6 runs (96 atoms): 156 to 413 s each on 16 vCPUs (AMD EPYC, Intel Xeon).", "melt and quench of the insulator on the channel with PET-MAD, 10 runs (276 atoms): 571 to 1,566 s each on 16 vCPUs (AMD EPYC, Intel Xeon).", "r²SCAN relaxation of the stack in our DFT code, 10 runs (372 atoms): 154 to 785 s each on 16 vCPUs (AMD EPYC, Intel Xeon)."]}